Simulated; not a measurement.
{"title": "The residual resistivity of NiSi2 (fluorite) with vacancies on sites of Si, 5.8 for each 100 of all its sites, which is 9% of its Si sites", "composition, at.%": {"Ni": 35.4, "Si": 64.6}, "the perfect crystal": "NiSi2 (fluorite), Fm-3m (225)", "series": ["The residual resistivity of NiSi2 (fluorite) with vacancies on sites of Si", "The residual resistivity of NiSi2 (fluorite) with defects, about 6 for each 100 of all the crystal's sites", "The residual resistivity of silicides with vacancies on sites of Si, about 6 for each 100 of all the crystal's sites"], "method": "The Kubo–Greenwood formula, summed by our own script on the levels and velocities of plane-wave PAW DFT in VASP 6.6.1, in r²SCAN, PBEsol and LDA, all on structures that PBEsol relaxed at 400 eV on 2×2×2 k-points. Each method has one self-consistent run on each cell, on 8 other inequivalent k-points, at 400 eV, with a Gaussian smearing of 0.1 eV and the PBE PAW datasets Si and Ni. These cells have no spin, since PBEsol, begun with parallel moments, had kept none over 0.15 μB by the end of its relaxation, though its iterations can lose weak ones. A periodic cell conducts perfectly by itself, so each one's conductivity, as a mean over directions, was summed with an added scattering rate η of 0.1 to 0.5 eV (a Lorentzian's half width), and fitted to 1/(ρ + aη) + cη. The result is the cells' mean ρ, and the extrapolation is our own. The atoms are at rest, so it leaves out phonons, as well as grain boundaries, surfaces, spin–orbit coupling and localisation beyond the cell.", "structures found by": "Three supercells of different shapes each had 69 Ni and 138 Si sites. In each, 12 random Si atoms were taken out. Each cell was shaken and relaxed on the learned potential PET-MAD, and PBEsol then relaxed its atoms and its cell. The disorder is frozen in, and wasn't annealed. We didn't calculate whether the crystal would hold so much, or would hold it in this form, so a real film may instead have other defects, clusters or a second phase.", "our tests": "We compared about 680 of our results with about 3 defects for each 100 sites, in PBEsol, with the dilute limit by another method and program, which they needn't match exactly. In hosts with ample carriers, about 530 defects with no spin gave a median of 0.99 times that limit, with four fifths between 0.78 and 1.22 times, and all between 0.3 and 2.5. Another 70 weak scatterers, whose limit is under 5 µΩ·cm, gave 0.8 to 2.3 times, and 34 that were run with spin 0.2 to 1.9. In semimetals and other hosts with few carriers, 46 gave 0.1 to 3.3 times. That leaves out the cases that we call unresolved and ten whose guests lay in another place, and no larger amount was compared. The functionals share these errors, so their spread is no bound on them.", "lab check": "This method narrowly passed its lab check on crystals. r²SCAN (or PBEsol, for three with moments) was off by a factor of 1.32 on average, where our limit for passing is 1.35, against the measured residual resistivities of 21 crystals with 2 to 26% of vacancies or solutes. It gave 0.6 to 1.3 times the measured value, but 3.5 times for one nitride whose perfect crystal is unstable. It put in the right order all ten pairs that differ only in amount, and whose measured values differ by over 20%. None had interstitials or exchanged atoms, and none was of NiAl, TiN, Ru, Mo, Rh or Ir.", "results": {"r²SCAN": {"the residual resistivity, in µΩ·cm": 80.2, "the same from each cell alone, µΩ·cm": [95.6, 76.4, 68.5], "the same from η of 0.2 to 0.6 eV, µΩ·cm": 84.3, "the same for the perfect crystal, which should give zero, µΩ·cm": 1.5, "states at the Fermi level, per eV and atom": 0.22, "the perfect crystal's states there": 0.26}, "PBEsol": {"the residual resistivity, in µΩ·cm": 73.9, "the same from each cell alone, µΩ·cm": [83.6, 75.8, 62.3], "the same from η of 0.2 to 0.6 eV, µΩ·cm": 78.2, "the same for the perfect crystal, which should give zero, µΩ·cm": 0.9, "states at the Fermi level, per eV and atom": 0.24, "the perfect crystal's states there": 0.31}, "LDA": {"the residual resistivity, in µΩ·cm": 73.0, "the same from each cell alone, µΩ·cm": [81.3, 75.8, 61.8], "the same from η of 0.2 to 0.6 eV, µΩ·cm": 77.3, "the same for the perfect crystal, which should give zero, µΩ·cm": 0.8, "states at the Fermi level, per eV and atom": 0.24, "the perfect crystal's states there": 0.31}}, "the methods' range, as % of their mean": 10, "the resistivity over the number of defects for each 100 of all the sites, µΩ·cm": {"r²SCAN": 14, "PBEsol": 13, "LDA": 13}, "each element's rough share of the states at the Fermi level within the atoms' spheres, in r²SCAN, %": {"Ni": 68, "Si": 32}, "the relaxed cells, in PBEsol": {"density, g/cm³": 4.81, "the perfect crystal's density, g/cm³": 4.87, "swelling over the perfect crystal with as many sites, % by volume (unsure by 0.5 points or more)": -3.0, "the largest principal strain of any cell against the perfect crystal, at equal volumes, % (unsure by up to 2 points)": 0.4, "rms move of the atoms from their sites, Å": 0.06, "shortest and typical distance from an atom of the first element to the nearest of the second, Å": {"Ni–Ni": [3.5, 3.72], "Ni–Si": [2.23, 2.28], "Si–Si": [2.58, 2.65]}}, "the first cell": {"vectors, Å": [[5.339, -8.004, 7.991], [-10.682, -8.01, -2.668], [8.009, -8.01, -10.662]], "atoms, Å": [["Si", 1.32, -14.66, -9.33], ["Si", 4.01, -12.02, -6.72], ["Si", 4.01, -12.02, -9.4], ["Si", 6.65, -9.29, -6.66], ["Si", 6.67, -9.35, -9.34], ["Si", -1.33, -14.62, -9.32], ["Si", 1.36, -17.34, -6.66], ["Si", 4.02, -14.7, -4.01], ["Si", 4.06, -14.7, -6.68], ["Si", 6.67, -12.0, -4.0], ["Si", 6.68, -12.02, -6.69], ["Si", -1.33, -17.36, -6.65], ["Si", -1.33, -17.38, -9.33], ["Si", 1.35, -14.69, -6.67], ["Si", 4.01, -17.36, -3.97], ["Si", 6.7, -14.68, -1.37], ["Si", 6.69, -14.69, -4.02], ["Si", 9.39, -12.02, -1.32], ["Si", 9.35, -12.03, -4.05], ["Si", 1.35, -17.37, -3.99], ["Si", 6.66, -17.37, -1.35], ["Si", 4.01, -6.65, -6.67], ["Si", 9.34, -14.68, -1.4], ["Si", 1.36, -20.02, -3.94], ["Si", 4.01, -17.44, -1.28], ["Si", 1.26, -9.34, -6.66], ["Si", -1.35, -14.62, -6.67], ["Si", 1.33, -12.03, -3.99], ["Si", 1.3, -11.98, -6.67], ["Si", 3.98, -9.32, -4.0], ["Si", 3.95, -9.32, -6.67], ["Si", -4.01, -14.65, -6.67], ["Si", -4.0, -14.64, -9.33], ["Si", -1.35, -11.91, -6.72], ["Si", 1.33, -14.66, -4.0], ["Si", 3.97, -12.02, -1.33], ["Si", 3.99, -12.0, -4.01], ["Si", 6.64, -9.36, -1.3], ["Si", 6.68, -9.34, -4.0], ["Si", -1.36, -14.68, -3.99], ["Si", 1.32, -17.38, -1.28], ["Si", 3.98, -14.76, 1.31], ["Si", 3.99, -14.73, -1.33], ["Si", 6.69, -12.03, 1.37], ["Si", 6.66, -12.01, -1.29], ["Si", -1.33, -17.36, -1.27], ["Si", -1.34, -17.35, -3.97], ["Si", 1.3, -14.73, -1.32], ["Si", 6.67, -14.67, 1.32], ["Si", -6.75, -11.97, -6.67], ["Si", 9.39, -11.99, 1.36], ["Si", -4.05, -9.31, -6.64], ["Si", -4.06, -11.96, -6.72], ["Si", -1.38, -9.3, -4.06], ["Si", 1.28, -6.59, -3.98], ["Si", -1.36, -11.98, -4.0], ["Si", 1.31, -9.32, -1.27], ["Si", 1.29, -9.28, -3.97], ["Si", 3.98, -6.69, -1.33], ["Si", 3.97, -6.62, -3.99], ["Si", -4.04, -11.97, -4.03], ["Si", -1.37, -14.69, -1.3], ["Si", 1.25, -12.0, 1.36], ["Si", 1.3, -12.0, -1.3], ["Si", 3.81, -9.42, 1.4], ["Si", 3.97, -9.34, -1.31], ["Si", -4.05, -14.71, -1.34], ["Si", -4.02, -14.67, -4.0], ["Si", -1.37, -12.03, -1.26], ["Si", 1.31, -14.65, 1.35], ["Si", 4.09, -12.04, 4.01], ["Si", 3.91, -12.06, 1.37], ["Si", 6.75, -9.39, 4.0], ["Si", 6.64, -9.36, 1.36], ["Si", -1.29, -14.56, 1.39], ["Si", -6.66, -9.31, -4.05], ["Si", -4.04, -9.3, -4.04], ["Si", -1.41, -6.62, -1.37], ["Si", -1.38, -6.64, -4.03], ["Si", 1.32, -4.01, -1.29], ["Si", -4.03, -12.01, -1.33], ["Si", -1.28, -9.41, 1.32], ["Si", -1.34, -9.35, -1.35], ["Si", 1.34, -6.62, 1.4], ["Si", 1.31, -6.66, -1.26], ["Si", -6.71, -12.0, -1.35], ["Si", -6.73, -12.0, -4.01], ["Si", -4.0, -9.28, -1.35], ["Si", 1.39, -9.26, 3.95], ["Si", 3.96, -6.67, 3.99], ["Si", 3.95, -6.68, 1.34], ["Si", -3.91, -12.01, 1.34], ["Si", -1.29, -14.67, 3.97], ["Si", 4.04, -9.37, 6.66], ["Si", 4.01, -9.41, 3.99], ["Si", -3.98, -14.69, 3.99], ["Si", -4.03, -14.74, 1.31], ["Si", -1.28, -12.06, 3.94], ["Si", -9.31, -9.37, -4.02], ["Si", -6.66, -6.66, -1.34], ["Si", -6.67, -9.34, -1.36], ["Si", 4.01, -14.66, -9.4], ["Si", -4.0, -6.6, -1.38], ["Si", -1.28, -4.0, 1.32], ["Si", -1.36, -4.01, -1.37], ["Si", -9.34, -9.43, -1.32], ["Si", -3.93, -9.36, 1.33], ["Si", 6.78, -14.71, -6.7], ["Si", -1.28, -6.71, 1.33], ["Si", 9.33, -12.08, -6.75], ["Si", 1.35, -17.36, -9.33], ["Si", -3.96, -12.02, 4.01], ["Si", 6.77, -17.42, -4.07], ["Si", -1.24, -9.38, 3.96], ["Si", 9.37, -14.71, -4.13], ["Si", 1.36, -20.04, -6.65], ["Si", -6.64, -12.01, 1.32], ["Si", 4.03, -17.36, -6.66], ["Si", 6.74, -20.03, -4.06], ["Si", 4.0, -9.38, -9.37], ["Si", 9.38, -17.41, -4.09], ["Si", 12.0, -14.68, -1.34], ["Si", 12.04, -14.68, -4.02], ["Si", 4.03, -20.04, -3.92], ["Si", -1.31, -14.72, -11.97], ["Si", 1.28, -12.01, -9.36], ["Ni", 0.02, -16.04, -10.65], ["Ni", 2.65, -13.35, -10.65], ["Ni", 5.36, -10.67, -10.67], ["Ni", 0.03, -18.68, -7.98], ["Ni", 2.7, -16.01, -8.02], ["Ni", 5.34, -13.37, -8.01], ["Ni", 7.95, -10.61, -7.94], ["Ni", 2.68, -18.68, -5.35], ["Ni", 5.38, -16.05, -5.33], ["Ni", 7.96, -13.31, -5.31], ["Ni", 5.39, -18.65, -2.74], ["Ni", 8.02, -16.03, -2.72], ["Ni", 10.68, -13.34, -2.7], ["Ni", -2.67, -13.42, -10.71], ["Ni", -2.65, -16.03, -7.98], ["Ni", 0.03, -13.37, -7.95], ["Ni", 2.68, -10.67, -8.0], ["Ni", 5.3, -8.01, -8.02], ["Ni", -0.01, -16.01, -5.33], ["Ni", 2.7, -13.35, -5.36], ["Ni", 5.32, -10.66, -5.34], ["Ni", 0.0, -18.66, -2.68], ["Ni", 2.65, -16.0, -2.7], ["Ni", 5.33, -13.33, -2.67], ["Ni", 8.0, -10.69, -2.64], ["Ni", 5.38, -15.98, -0.05], ["Ni", 8.03, -13.35, -0.04], ["Ni", -5.34, -13.38, -7.99], ["Ni", -2.72, -10.62, -7.94], ["Ni", -2.7, -13.34, -5.31], ["Ni", 0.03, -10.68, -5.26], ["Ni", 2.66, -7.99, -5.32], ["Ni", -2.7, -16.03, -2.68], ["Ni", -0.02, -13.36, -2.66], ["Ni", 2.65, -10.67, -2.68], ["Ni", 5.34, -8.02, -2.68], ["Ni", -0.04, -15.98, 0.02], ["Ni", 2.66, -13.38, -0.06], ["Ni", 5.29, -10.69, 0.03], ["Ni", 5.34, -13.36, 2.6], ["Ni", 8.0, -10.68, 2.61], ["Ni", -5.37, -10.69, -5.32], ["Ni", -2.73, -7.95, -5.31], ["Ni", -5.35, -13.35, -2.69], ["Ni", -2.7, -10.68, -2.67], ["Ni", -0.04, -7.97, -2.64], ["Ni", 2.66, -5.38, -2.62], ["Ni", -2.73, -13.39, -0.02], ["Ni", -0.01, -10.68, -0.05], ["Ni", 2.68, -8.01, -0.01], ["Ni", -2.67, -15.97, 2.67], ["Ni", 0.14, -13.38, 2.79], ["Ni", 2.6, -10.83, 2.8], ["Ni", 5.28, -8.04, 2.64], ["Ni", 5.38, -10.67, 5.33], ["Ni", -7.98, -10.65, -2.67], ["Ni", -5.34, -7.99, -2.67], ["Ni", -2.68, -5.31, -2.73], ["Ni", -5.31, -10.64, 0.0], ["Ni", -2.66, -8.0, -0.01], ["Ni", -0.05, -5.35, -0.02], ["Ni", -5.3, -13.34, 2.67], ["Ni", -2.67, -10.66, 2.72], ["Ni", 0.01, -8.03, 2.63], ["Ni", 2.74, -5.3, 2.66], ["Ni", -2.7, -13.38, 5.34], ["Ni", 0.08, -10.73, 5.24], ["Ni", 2.76, -8.02, 5.35], ["Ni", -2.66, -16.02, -13.32]]}, "run_times": ["relaxations with the learned potential PET-MAD, and not DFT, 4 runs (195 to 207 atoms): 43 to 53 s each on 4 vCPUs (AMD EPYC).", "PBEsol test for moments, in VASP, 4 runs (195 to 207 atoms): 1,271 to 1,670 s each on 32 vCPUs (AMD EPYC, Intel Xeon).", "PBEsol relaxation, in VASP, 6 runs (195 to 207 atoms): 781 to 4,163 s each on 32 vCPUs (AMD EPYC, Intel Xeon).", "r²SCAN single point with optical matrix elements, in VASP, 6 runs (195 to 207 atoms): 1,593 to 3,221 s each on 32 vCPUs (AMD EPYC, Intel Xeon).", "PBEsol single point with optical matrix elements, in VASP, 6 runs (195 to 207 atoms): 1,306 to 2,187 s each on 32 vCPUs (AMD EPYC, Intel Xeon).", "LDA single point with optical matrix elements, in VASP, 6 runs (195 to 207 atoms): 1,118 to 2,445 s each on 32 vCPUs (AMD EPYC, Intel Xeon)."]}